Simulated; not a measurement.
{"formula": "KPtPaTe3", "space_group": "Cmcm", "property": "effective masses", "method": {"name": "r²SCAN+rVV10 without spin–orbit coupling or phonons, as the bare bands' conductivity masses, averaged over each edge's carriers at 300 K", "program": "The DFT code and BoltzTraP2 26.3.1"}, "notes": ["A carrier's mass is the harmonic mean over directions.", "The distance to the next band is the least at one k-point, among the states within 0.1 eV of the edge.", "Values are capped at 50 mₑ. A heavier mass is only rough, and the interpolation's noise can make it far too light.", "In reality an actinide's 5f bands are much changed by spin–orbit coupling and by correlation, which are left out, so the figures for any edge that is made of them are only a rough guide.", "Coordinates of k are in the reciprocal axes of the conventional cell.", "The remaining notes are on the crystal's structure and ground state.", "Few compounds of Pa have been made, so a missing competing phase is likelier than usual.", "The ground state's two gaps alone don't show whether spin–orbit coupling has inverted the bands.", "Without spin–orbit coupling, a narrow gap in r²SCAN+rVV10 of a compound of Sb, Te, Hg or Tl can be too wide as well as too narrow.", "With spin–orbit coupling a gap in r²SCAN+rVV10 is usually too narrow, unless the bands are inverted, so it needn't be nearer the real one than the gap without."], "caution": "Some of these results are doubtful; see the notes after them.", "values": {"electron_mass_mₑ": 18, "electron_masses_by_direction_mₑ": {"along a": 6.4, "along c": "over 50", "along b": "over 50"}, "electron_density_of_states_mass_mₑ": 20, "effective_density_of_conduction_states_at_300_K_per_cm3": 2.2e+21, "conduction_bottom_at": "zone-boundary point k = (0.5, 0.5, 0)", "distance_to_the_next_conduction_band_eV": 0.0, "hole_mass_mₑ": 1.2, "hole_masses_by_direction_mₑ": {"along a": 0.48, "along c": 2.7, "along b": "over 50"}, "hole_density_of_states_mass_mₑ": 3.1, "effective_density_of_valence_states_at_300_K_per_cm3": 1.4e+20, "valence_top_at": "zone-boundary point k = (0, 1, 0)", "distance_to_the_next_valence_band_eV": 0.06}, "structure": {"cell": {"a": 4.232, "b": 15.841, "c": 10.871}, "sites": [["K", "4c", 0, 0.2469, 0.25], ["Pt", "4c", 0, 0.5254, 0.25], ["Pa", "4a", 0, 0, 0], ["Te", "4c", 0, 0.9219, 0.25], ["Te", "8f", 0, 0.3671, 0.5593]], "relaxed_in": "r²SCAN+rVV10", "starting_structure": "a calculated one from the Alexandria database"}, "ground_state": {"method": "r²SCAN+rVV10", "program": "dft", "energy_above_hull_meV_per_atom": 35, "magnetic_order": "none"}, "notes_on_the_results": {"notes": ["Electrons, whose edge lies at the zone-boundary point k = (0.5, 0.5, 0): 6.40 mₑ along a, 99 along c and 360 along b, with a harmonic mean of 17.7. Their density-of-states mass, with all bands and valleys, is 19.8 mₑ. At the edge's own wavevector, the next band lies 0.03 eV higher. Among the states within 0.1 eV of the edge, that vertical distance falls to zero.", "Holes, whose edge lies at the zone-boundary point k = (0, 1, 0): 0.48 mₑ along a, 2.67 along c and 530 along b, with a harmonic mean of 1.23. Their density-of-states mass, with all bands and valleys, is 3.11 mₑ. At the edge's own wavevector, the next band lies 0.31 eV lower. Among the states within 0.1 eV of the edge, that vertical distance falls to about 0.06 eV.", "HSE06 puts the conduction bottom at Γ, so the electrons' masses may differ from these.", "HSE06 puts the valence top at Γ, so the holes' masses may differ from these.", "The gap of these bands, 0.35 eV, is well under HSE06's with spin–orbit coupling, 0.87, so their edges may be other states than the real ones, or have other shapes."], "on_the_method": {"known_error": "We have no test on bands as narrow as its electrons', whose masses depend strongly on the functional, and whose real carriers often hop as small polarons."}}, "run_times": {"this_property": ["r²SCAN+rVV10 single point with band energies, 6 runs (12 atoms, 81 k-points): from 6 s (bands at 34 k-points) to 39 s (bands at 248 k-points) on 16 vCPUs, summing to 2.5 min.", "r²SCAN+rVV10 single point with band energies (12 atoms, 81 k-points, bands at 1 k-point): 21 s on 4 vCPUs (Intel Xeon).", "BoltzTraP2, band interpolation and Boltzmann transport (12 atoms, 12 bands, 702 irreducible k-points): 21 s on 4 vCPUs (AMD EPYC).", "Together these used 43 vCPU-minutes."]}}